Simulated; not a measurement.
{"formula": "Sc2NiAl3", "space_group": "P6_3/mmc", "property": "electric field gradients and quadrupole couplings", "method": {"name": "r²SCAN", "program": "our DFT code", "known_error": "In our tests on 74 crystals, none a known magnet or with a U, 83 quadrupole couplings lay typically 10% from the measured ones, but small ones can be far off, and in four salts with nearly degenerate d orbitals Fe's Mössbauer splittings were mostly 1.6 to 3 times too large."}, "notes": ["The gradients are for atoms at rest. Vzz is the tensor's principal value of largest size. A coupling is the size of eQVzz/h, for the isotope's tabulated quadrupole moment Q (Stone, IAEA, INDC(NDS)-0833, 2021).", "The gradient at Ni is less sure than the known error says. In our repeats of gradients over 0.3 × 10²¹ V/m² that passed our other checks, our DFT code's and VASP's sizes differed by over a quarter at 17 of 48 sites of Ni and 12 of 44 of Ir, against 4% of all others.", "The gradients are those of the magnetic state, whose order, uneven filling of the orbitals or slight distortion can give a site a gradient or an asymmetry that the structure's symmetry forbids. Where it makes a site's atoms differ, the largest is given. An NQR line leaves out the hyperfine field of that order, which would split it."], "caution": "Some of these results are doubtful; see the notes after them.", "structure": {"cell": {"a": 5.289, "c": 8.227}, "sites": [["Sc", "4f", "1/3", "2/3", 0.0616], ["Ni", "2a", 0, 0, 0], ["Al", "6h", 0.8344, 0.6688, 0.25]], "relaxed_in": "r²SCAN", "starting_structure": "a calculated one from the Alexandria database"}, "values": {"sites": {"Sc": {"Vzz_1e21_V_per_m2": null}, "Ni": {"Vzz_1e21_V_per_m2": 1.02, "asymmetry": 0.0, "isotope": "61Ni", "quadrupole_coupling_size_MHz": 3.98, "highest_NQR_line_MHz": 1.99}, "Al": {"Vzz_1e21_V_per_m2": -1.07, "asymmetry": 0.42, "Vzz_axis": "along c", "isotope": "27Al", "quadrupole_coupling_size_MHz": 3.79, "highest_NQR_line_MHz": 1.1}}}, "ground_state": {"method": "r²SCAN", "program": "our DFT code", "energy_above_hull_meV_per_atom": 13, "magnetic_order": "ferromagnetic", "kind_of_order_is_decided_in_this_method": false}, "notes_on_the_results": {"notes": ["In 10²¹ V/m², Vzz comes out as −0.25 (asymmetry 0.00) at Sc. That isn't given as a value, since it changes much with the k-points.", "By Löwdin's projections, Al's p orbital along the axis of Vzz holds 1.01 electrons, and the two across it 0.81 each on average. These counts move charge from anions to cations, so they compare only between sites with like neighbours, and to about 0.03 electron. In our tests such counts followed large changes of a gradient, but not always those of about 10%.", "At Ni, a coarser mesh of k-points may change the gradient by up to a quarter, or by 0.04 × 10²¹ V/m² where it is small.", "The remaining notes are on the crystal's structure and ground state.", "The magnetic order is undecided, since the lowest states are too close to rank with confidence. DFT often gives a metal weak moments that the real one lacks, so this one's may not be real."]}, "run_times": {"this_property": ["Our DFT code, r²SCAN single point with electric field gradients, 2 runs (12 atoms, spin-polarised): 32 s (600 k-points) and 35 s (1,152 k-points) on 16 vCPUs (AMD EPYC).", "Our DFT code, r²SCAN single point, 2 runs (12 atoms, 600 k-points, spin-polarised): 23 to 36 s each on 16 vCPUs (AMD EPYC).", "Together these used 34 vCPU-minutes."]}}